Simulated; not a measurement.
{"formula": "SrGe4O9", "space_group": "P321", "property": "electric field gradients and quadrupole couplings", "method": {"name": "r²SCAN", "program": "dft", "known_error": "In our tests on 74 crystals, 83 quadrupole couplings of various elements lay typically 10% from the measured ones, and within 25% four times in five, though small ones can be far off."}, "notes": ["The gradients are for atoms at rest. Vzz is the tensor's principal value of largest size. A coupling is the size of eQVzz/h, for the isotope's tabulated quadrupole moment Q (Stone, IAEA, INDC(NDS)-0833, 2021). A site's number counts its element's sites in the structure's order.", "The remaining notes are on the crystal's structure and ground state.", "The gap in r²SCAN is typically 20 to 30% too narrow, by our tests."], "caution": "Some of these results are doubtful; see the notes after them.", "values": {"sites": {"Sr": {"Vzz_1e21_V_per_m2": 8.18, "asymmetry": 0.69, "isotope": "87Sr", "quadrupole_coupling_size_MHz": 60.3, "highest_NQR_line_MHz": 9.66}, "Ge1": {"Vzz_1e21_V_per_m2": -1.95, "asymmetry": 0.0, "isotope": "73Ge", "quadrupole_coupling_size_MHz": 9.24, "highest_NQR_line_MHz": 1.54}, "Ge2": {"Vzz_1e21_V_per_m2": -1.18, "asymmetry": 0.0, "isotope": "73Ge", "quadrupole_coupling_size_MHz": 5.61, "highest_NQR_line_MHz": 0.934}, "Ge3": {"Vzz_1e21_V_per_m2": -7.82, "asymmetry": 0.45, "isotope": "73Ge", "quadrupole_coupling_size_MHz": 37.1, "highest_NQR_line_MHz": 6.08}, "Ge4": {"Vzz_1e21_V_per_m2": -8.91, "asymmetry": 0.43, "isotope": "73Ge", "quadrupole_coupling_size_MHz": 42.2, "highest_NQR_line_MHz": 6.93}, "O1": {"Vzz_1e21_V_per_m2": 9.27, "asymmetry": 0.98, "isotope": "17O", "quadrupole_coupling_size_MHz": 5.74, "highest_NQR_line_MHz": 1.52}, "O2": {"Vzz_1e21_V_per_m2": 10.5, "asymmetry": 0.81, "Vzz_axis": "at 20° to its shortest bond (to Ge)", "isotope": "17O", "quadrupole_coupling_size_MHz": 6.47, "highest_NQR_line_MHz": 1.77}, "O3": {"Vzz_1e21_V_per_m2": 10.6, "asymmetry": 0.91, "Vzz_axis": "at 36° to its shortest bond (to Ge)", "isotope": "17O", "quadrupole_coupling_size_MHz": 6.57, "highest_NQR_line_MHz": 1.76}, "O4": {"Vzz_1e21_V_per_m2": 9.77, "asymmetry": 0.61, "Vzz_axis": "towards a neighbouring Ge", "isotope": "17O", "quadrupole_coupling_size_MHz": 6.05, "highest_NQR_line_MHz": 1.71}, "O5": {"Vzz_1e21_V_per_m2": 9.82, "asymmetry": 0.66, "Vzz_axis": "at 12° to its shortest bond (to Ge)", "isotope": "17O", "quadrupole_coupling_size_MHz": 6.08, "highest_NQR_line_MHz": 1.7}}}, "structure": {"cell": {"a": 11.377, "c": 4.77}, "sites": [["Sr", "3e", 0.3273, 0, 0], ["Ge", "1a", 0, 0, 0], ["Ge", "2d", "1/3", "2/3", 0.1075], ["Ge", "3f", 0.8204, 0, 0.5], ["Ge", "6g", 0.1499, 0.6591, 0.6007], ["O", "3f", 0.5112, 0, 0.5], ["O", "6g", 0.0608, 0.1545, 0.237], ["O", "6g", 0.1102, 0.7851, 0.7056], ["O", "6g", 0.1799, 0.5776, 0.8785], ["O", "6g", 0.2498, 0.5105, 0.3285]], "relaxed_in": "r²SCAN", "starting_structure": "a measured one from the Crystallography Open Database"}, "ground_state": {"method": "r²SCAN", "program": "dft", "energy_above_hull_meV_per_atom": 0, "magnetic_order": "none"}, "notes_on_the_results": {"notes": ["By Löwdin's projections, O2's p orbital along the axis of Vzz holds 1.50 electrons, and the two across it 1.77 each on average; O3's p orbital along the axis of Vzz holds 1.50 electrons, and the two across it 1.77 each on average; O5's p orbital along the axis of Vzz holds 1.51 electrons, and the two across it 1.77 each on average. These counts move charge from anions to cations, so they compare only between sites with like neighbours, and to about 0.03 electron. They can explain a change of tens of percent in a gradient, but no smaller one.", "Where the asymmetry is near 1, Vzz's sign and axis say little."]}, "run_times": {"this_property": ["r²SCAN single point with electric field gradients (42 atoms, 96 k-points): 16 s on 16 vCPUs (AMD EPYC).", "r²SCAN single point (42 atoms, 96 k-points): 35 s on 16 vCPUs (AMD EPYC).", "Together these used 14 vCPU-minutes."]}}